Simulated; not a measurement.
{"formula": "AgCuSbTe3", "space_group": "P2_1/m", "property": "band gap", "method": {"name": "HSE06, without phonons or spin–orbit coupling, but for the values that name the coupling", "program": "our DFT code", "known_error": "In our tests HSE06 closed several narrow gaps, of up to 0.3 eV, and an optical one of 0.75 eV. A zero can also be false where the real crystal has a lower symmetry."}, "notes": ["The calculation keeps the crystal's symmetry, so it could miss a gap that needs orbitals or charges to order, or atoms to pair."], "structure": {"cell": {"a": 8.36, "b": 4.294, "c": 8.974, "beta": 96.44}, "sites": [["Ag", "2e", 0.1463, 0.25, 0.1573], ["Cu", "2e", 0.575, 0.25, 0.4915], ["Sb", "2e", 0.6479, 0.25, 0.1836], ["Te", "2e", 0.0985, 0.25, 0.841], ["Te", "2e", 0.2555, 0.25, 0.4686], ["Te", "2e", 0.6155, 0.25, 0.8583]], "relaxed_in": "r²SCAN+rVV10", "starting_structure": "a calculated one from the Alexandria database"}, "values": {"band_gap_eV": 0.0, "band_gap_with_spin_orbit_eV": 0.0}, "ground_state": {"method": "r²SCAN+rVV10", "program": "our DFT code", "energy_above_hull_meV_per_atom": 48, "band_gap_eV": 0.0, "band_gap_with_spin_orbit_eV": 0.0, "magnetic_order": "none"}, "repeats": [{"of": "relaxation and ground state", "report": ["VASP relaxed AgCuSbTe₃ again in r²SCAN+rVV10, from our DFT code's structure but with its own starting spins, with VASP's own PAW files and energies of the elements. Our DFT code's values are in brackets.", "It has space group P2_1/m, with a = 8.344 Å (8.360 Å), b = 4.311 Å (4.294 Å), c = 8.974 Å (8.974 Å), β = 96.75° (96.44°), and no atom shifted by more than 0.010 Å within the cell.", "Formation energy: −0.047 eV per atom (−0.051).", "Volume: 26.71 Å³ per atom (26.68).", "Gap in HSE06: 0.00 eV (0.00).", "Gap in r²SCAN+rVV10: 0.00 eV (0.00)."], "run_times": {"this_calculation": ["The learned potential PET-OMat, finite-difference Hessian to precondition DFT's relaxation, 2 runs (12 atoms): 7 to 8 s each on 4 vCPUs (AMD EPYC).", "Our DFT code, HSE06 single point with band energies (12 atoms, 4 k-points, bands at 3 k-points): 44 s on 16 vCPUs (AMD EPYC)."]}}, {"of": "HSE06 with spin–orbit coupling", "report": ["HSE06 with spin–orbit coupling couldn't be repeated in VASP, which repeats only a gap that is there both with the coupling and without it."]}], "notes_on_the_results": {"notes": ["When HSE06 is made self-consistent with spin–orbit coupling, there is still no gap."]}, "run_times": {"this_property": ["Our DFT code, HSE06 single point with band energies (12 atoms, 48 k-points, bands at 12 k-points): 36 s on 16 vCPUs (AMD EPYC).", "Our DFT code, HSE06 single point (12 atoms, 48 k-points): 63 s on 16 vCPUs (Intel Xeon).", "Our DFT code, r²SCAN+SOC single point with band energies (12 atoms, 90 k-points, with a search for the band edges over many further k-points): 61 s on 16 vCPUs (Intel Xeon).", "Our DFT code, HSE06+SOC single point with band energies (12 atoms, 48 k-points, bands at 3 k-points): 4.8 min on 16 vCPUs (AMD EPYC).", "Our DFT code, r²SCAN single point (12 atoms, 36 k-points): 20 s on 4 vCPUs (Intel Xeon).", "Our DFT code, r²SCAN single point (12 atoms, 300 k-points): 20 s on 16 vCPUs (AMD EPYC).", "Our DFT code, r²SCAN single point with band energies (12 atoms, 150 k-points, bands at 221 k-points): 26 s on 16 vCPUs (Intel Xeon).", "Together these used 2.2 vCPU-hours."]}}